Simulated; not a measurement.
{"film": "amorphous In–Ga–Zn oxide (In:Ga:Zn = 4:1:1)", "defect": "one added H", "series": "Added H atoms in amorphous In–Ga–Zn oxide (In:Ga:Zn = 4:1:1), from site to site", "method": "Plane-wave PAW DFT in our DFT code, at the one k-point (¼, ¼, ¼) and at the film's own fixed lattice. r²SCAN found the structures, with the middle of a smooth cutoff at 330 eV in the searches and then at 540 eV. HSE06, DD-PBE0 and HISS are single points at those structures, at 510 eV. DD-PBE0 has 1/ε∞ = 0.257 of exact exchange, by the film's calculated ε∞, and HISS is a double range-separated hybrid. An even number of electrons was relaxed without spin, and then tested for a lower magnetic state in r²SCAN, but in the hybrids only at saddles with a narrow gap. \"HSE06, relaxed\" is no single point, but has each structure converged again in HSE06. At each charge DFT relaxed starting structures about the site, and for a full shell that stayed there a learned potential proposed more. The lowest form at the site was taken, which needn't be the lowest in the cell. Where hops were searched, it then settled, step by step, into any lower minimum that it reaches with its electrons kept, either over less than 0.2 eV or, if that minimum is no hop away, by a way no higher than its lowest hop. Values are for the settled form unless they say otherwise. H was searched throughout one sphere, of radius 3.5 Å about an O, so its forms lie at different places. At +1 it's a hydroxyl. At −1 it was searched as H⁻ on metal, and separately as a hydroxyl beside two electrons that metals trap within 4.2 Å of the H, and a level takes the lower of those in each method unless it says otherwise. That second search mostly began by drawing two metals together as the O between them made way. It had no learned potential, hops or settling, so how fast its form arises is unknown, and charge 0 wasn't started from it. A formation energy has the Fermi level at the conduction edge, counts O from ½O₂ and H from ½H₂ at rest, and has Kumagai and Oba's correction for a charge's images. A level (q/q′) is the Fermi level at which those charges tie. Levels are counted from the same method's conduction edge in the perfect cell, with its atoms at rest, so a negative one is in the gap and a positive one in the band. That edge is at Γ, from a 2×2×2 mesh. Electrons that spread over more than a quarter of the atoms are the band's, and give no value. Atoms' shares and charges, lengths and harmonic wavenumbers are r²SCAN's. A free energy adds the ideal gas and three modes for each atom that comes or goes, and no other change in the film's vibrations or edges. To see whether the glass itself had relaxed, each full shell's form was undone, with any missing O put back in the best of up to 25 holes. A form one hop away wasn't, and may include such a gain. It's the end of one of the lowest few hops, and others may end lower. In, Ga and Zn count as bonded to O within 2.65, 2.35 and 2.5 Å, and to H within 2.45, 2.2 and 2.25. A bond to O is broken or made if it passes that by 0.15 Å on both sides. Coordinates are in Å from the O, the vacant site, the H or the middle of two H.", "film's_making": "The film is modelled by 7 cubic, periodic and stoichiometric cells of 174 atoms, with no surface and no hydrogen of their own. A learned potential cooled each from a melt, at 10 K/ps from 1,900 to 700 K, at no pressure. 1 more of this film's cells was dropped for beginning to crystallise. r²SCAN relaxed the cells to zero pressure, though a cube keeps a shear stress of about 1 GPa, and aged them: it put a vacancy (neutral, and +2) or a proton at each O, or a hydride beside each metal atom, relaxed, undid that and relaxed again, and kept any form that was over 0.04 eV lower with no O–O or metal–metal bond. A wider search can still find lower ones. A sputtered or ALD film isn't made so, and its structure may differ.", "known_errors": "At 34 sites r²SCAN's search was repeated with twice the effort and another seed. Of their 60 forms, 49 kept their energy within 0.05 eV. Seven came out lower, by up to 0.4 eV (about 30% of r²SCAN's gap), and four higher, by up to 0.75. Forms in five compositions were relaxed again in cells eight times as large, in r²SCAN at the lower cutoff and with no new search. Some bare vacancies then gave their electrons to the band, and fell by 0.4 to 1.5 eV (30% of r²SCAN's gap or more), so the small cell can hold forms that a film wouldn't. They were all three neutral ones whose filled level lay within 0.3 eV of the conduction edge, three of 13 from there to 0.7, and seven of nine at +1 within 0.6, but none of 13 deeper forms. With electrons kept at the defect, 39 levels moved by 0.05 eV (root mean square; 4% of that gap), and 81 formation energies by 0.06, but 20 others, in which more than five atoms move over 0.5 Å, by 0.18 (15%). At the same structures, 16 r²SCAN levels differed in VASP by 0.04 eV, and 40 formation energies by 0.07 (root mean squares; 3 and 5% of the gap). From each method's conduction edge, 29 levels lay on average 0.57 eV higher in r²SCAN than in the RPA with G₀W₀'s edge, and 0.40 higher in HSE06 (19 and 14% of G₀W₀'s gap). DD-PBE0's and HISS's differed from the RPA's by 2 and 5% of it (root mean squares), though their gaps are 17% wider. Those tests were made before the hydroxyl was searched at −1. With about twice the starts its energy stayed within 0.05 eV at 17 of 24 sites, fell at six, by up to 0.3 eV (about 25% of r²SCAN's gap), and rose at one, by 0.4. A site then also starts from the whole cell's other minima, which lowered about one in eight, by a median of 0.3 eV and up to 1.2. Others may be missed by as much. In cells eight times as large, 20 forms with two electrons trapped beside one H were relaxed again too. Five of the nine whose filled level lay over r²SCAN's conduction edge or within 0.3 eV of it gave them to the band, but none of 11 deeper ones. With their electrons kept, their levels moved by 0.05 eV (root mean square; 3% of r²SCAN's gap). With the hydroxyl, 13 r²SCAN levels differed in VASP by 0.02 eV (2% of the gap), and 11 lay on average 0.57 eV over the RPA's, HSE06's 0.36 over, DD-PBE0's 0.04 under and HISS's 0.06 over (19, 12, 1 and 2% of G₀W₀'s gap). The correction for images puts its whole charge at the H, which by a model of two point charges lowers its level by about 0.02 eV.", "lab_check": "We found no measured thermodynamic level or formation energy of this defect in an amorphous film, so those and their trends with composition are unchecked. r²SCAN and HSE06 make H a shallow donor in crystalline ZnO, In₂O₃ and β-Ga₂O₃, as H or muonium is observed to be, while DD-PBE0 and HISS put its (+1/−1) level 0.3 eV under β-Ga₂O₃'s conduction edge. In dense amorphous InGaZnO₄ each method makes the lowest H⁺ stabler than the lowest H⁻ up to the conduction edge, in all eight cells, and in HSE06 no neutral atom was stable at any of 58 sites, as measured carriers and muons imply. A hydroxyl beside two trapped electrons, which was searched after that check, is stabler than the cell's lowest H⁺ at the edge in one of them in DD-PBE0 and HISS, and in none in r²SCAN or HSE06. With no bar set, H⁻'s filled level there (at the 50 or so sites where it stood out from the valence band) was on average 27% shallower in HSE06 than a measured state that grows with H but may be OH's, and 3 to 6% deeper in HISS and DD-PBE0. Five of hydrogen's harmonic wavenumbers in crystalline ZnO and In₂O₃ were 5.3% from measured ones in r²SCAN (root mean square, with the stretches' anharmonicity taken out), which just misses our bar of 5%. HSE06's gap of amorphous InGaZnO₄ is 21% under measured ones, and DD-PBE0's and HISS's are 8 to 9% over.", "cell": {"atoms": "In48 Ga12 Zn12 O102", "side_Å": 13.23, "film's_density_g/cm³": 6.37}, "site": "cell 2, site 167, an O that was chosen at random, apart from its cell's others", "cell's_gap_eV": {"r²SCAN": 1.15, "HSE06": 2.21, "DD-PBE0": 2.96, "HISS": 3.09, "HSE06, relaxed": 2.27}, "calculated_static_permittivity_in_the_correction": 14.0, "charges": [{"charge": "+1", "starting_structures": "56, of which 13 went to another place or bonding", "hydrogen_is": "a hydroxyl", "hydrogen": [{"nearest_O_Å": 0.972, "next_O_Å": 2.37, "between_those_O_Å": 2.82, "nearest_O's_metals": "Ga at 1.96 Å (4 O), In at 2.28 Å (5 O), In at 2.35 Å (5 O)", "Bader_charge_e": 0.6}], "from_the_chosen_site_Å": 2.69, "film's_change": {"furthest_move": "O by 0.38 Å", "bonds_broken": "1 Ga–O", "bonds_made": "1 In–O"}, "atoms_within_3.5_Å_xyz": "H 0.00 0.00 0.00; O 0.85 -0.33 0.34; O 0.20 2.35 -0.22; Ga 0.50 -1.41 1.94; In 2.10 1.65 0.13; O -2.24 1.43 0.31; O -0.67 0.57 -2.55; In 2.05 -0.99 -1.48; Ga -1.76 1.69 -1.48; O -0.90 -0.63 2.79; O 0.42 -2.11 -2.13; Ga -1.04 2.57 1.34; O -0.21 -2.91 1.14; O 2.35 1.03 -1.94; O -2.50 -1.73 -1.27; In -0.90 -3.08 -0.89; O 0.40 2.15 2.59", "H's_wavenumbers_cm⁻¹": [3654, 940, 644], "formation_energy_eV": {"r²SCAN": -0.89, "HSE06": -0.74, "DD-PBE0": -0.42, "HISS": -0.45, "HSE06, relaxed": -0.69}, "of_which_the_images'_correction_in_r²SCAN_eV": 0.09, "to_add_for_a_free_energy_eV": {"for its H, against 0.05 bar of H₂": {"250 °C": 0.56}}}, {"charge": "0", "searched_without": "any start from the hydroxyl beside trapped electrons, which with one electron may be a form too, and the lowest", "starting_structures": "2, of which 1 gave electrons to the conduction band", "hydrogen_is": "H on metal", "hydrogen": [{"nearest_O_Å": 2.3, "its_metals": "In at 2.20 Å (6 O)", "Bader_charge_e": -0.1}], "from_the_chosen_site_Å": 2.99, "film's_change": {"furthest_move": "O by 0.10 Å"}, "formation_energy_eV": {"r²SCAN": 2.13, "HSE06": 2.32, "DD-PBE0": 2.31, "HISS": 2.37}}, {"charge": "−1", "searched_as": "H⁻ on metal", "starting_structures": "45, of which 4 went to another place or bonding and 15 gave electrons to the conduction band", "hydrogen_is": "H on metal", "hydrogen": [{"nearest_O_Å": 2.582, "its_metals": "In at 1.91 Å (4 O), In at 2.04 Å (6 O)", "Bader_charge_e": -0.46}], "from_the_chosen_site_Å": 3.26, "film's_change": {"furthest_move": "O by 0.37 Å"}, "atoms_within_3.5_Å_xyz": "H 0.00 0.00 0.00; In -0.45 -1.57 -1.00; In -1.25 1.59 -0.31; O -0.20 -2.29 1.18; O -1.48 0.00 -2.12; O -2.46 0.17 0.79; O 1.41 0.04 -2.23; O 2.54 0.42 0.78; O 0.20 2.68 0.80; Ga 2.46 0.90 -1.02; In -1.43 -0.89 2.44; In 1.51 1.57 2.19; O 0.05 0.46 3.17; O -0.29 2.69 -2.04", "H's_wavenumbers_cm⁻¹": [1167, 991, 779], "highest_filled_Kohn–Sham_level_with_over_8%_on_H,_where_near_or_over_the_valence_edge_eV": {"r²SCAN": -0.99, "HSE06": -1.8, "DD-PBE0": -2.54, "HISS": -2.58, "HSE06, relaxed": -1.87}, "formation_energy_eV": {"r²SCAN": 1.36, "HSE06": 1.19, "DD-PBE0": 0.85, "HISS": 0.78, "HSE06, relaxed": 1.15}, "of_which_the_images'_correction_in_r²SCAN_eV": 0.11, "to_add_for_a_free_energy_eV": {"for its H, against 0.05 bar of H₂": {"100 °C": 0.3, "250 °C": 0.42}}}, {"charge": "−1", "searched_as": "a hydroxyl beside two trapped electrons", "starting_structures": "98, of which 68 gave electrons to the conduction band, 3 went to another place or bonding and 9 trapped their charge elsewhere in the film, but the structure given came from a search of the whole cell, whose runs are in that one's record", "hydrogen_is": "a hydroxyl", "hydrogen": [{"nearest_O_Å": 0.969, "next_O_Å": 2.29, "between_those_O_Å": 2.73, "nearest_O's_metals": "Zn at 2.06 Å (4 O), In at 2.28 Å (6 O), In at 2.32 Å (5 O)", "Bader_charge_e": 0.57}], "trapped_electrons": {"of_the_highest_filled_level": "In with 4 O has 25% (and gains 0.76 e), In with 5 O has 11% (and gains 0.35 e)", "closest_of_those_metals": "In–In at 2.86 Å, against 3.54 in the perfect film"}, "from_the_chosen_site_Å": 3.39, "film's_change": {"furthest_move": "O by 2.42 Å", "move_over_0.5_Å": "5 O, 1 In and 1 Zn", "bonds_broken": "7 In–O and 2 Zn–O", "bonds_made": "8 In–O and 3 Zn–O"}, "atoms_within_3.5_Å_xyz": "H 0.00 0.00 0.00; O 0.16 -0.71 -0.64; O -1.05 1.68 -1.15; Zn 1.73 0.10 -1.70; In -1.64 -0.12 -1.98; O -2.10 0.39 1.59; O 1.15 -1.49 1.90; In -0.22 -2.68 0.43; In -0.50 -0.59 2.85; O 2.14 1.94 -1.04; In -2.17 2.35 0.63; O -2.90 -1.30 -0.83; O 0.44 1.34 3.11", "H's_wavenumbers_cm⁻¹": [3698, 920, 689], "trapped_electrons'_Kohn–Sham_level_eV": {"r²SCAN": -0.35, "HSE06": -0.92, "DD-PBE0": -1.62, "HISS": -1.43, "HSE06, relaxed": -1.03}, "formation_energy_eV": {"r²SCAN": 0.62, "HSE06": 0.56, "DD-PBE0": 0.23, "HISS": 0.45, "HSE06, relaxed": 0.51}, "of_which_the_images'_correction_in_r²SCAN_eV": 0.06}], "level_(+1/−1)_from_the_conduction_edge_eV": {"r²SCAN": 0.76, "HSE06": 0.65, "DD-PBE0": 0.32, "HISS": 0.45, "HSE06, relaxed": 0.6}, "that_level_with_each_form_at_−1_eV": {"searched as H⁻ on metal": {"r²SCAN": 1.12, "HSE06": 0.96, "DD-PBE0": 0.63, "HISS": 0.61, "HSE06, relaxed": 0.92}, "searched as a hydroxyl beside two trapped electrons": {"r²SCAN": 0.76, "HSE06": 0.65, "DD-PBE0": 0.32, "HISS": 0.45, "HSE06, relaxed": 0.6}}, "stable_charge_at_the_conduction_edge,_before_any_hop": {"r²SCAN": "+1", "HSE06": "+1", "DD-PBE0": "+1", "HISS": "+1", "HSE06, relaxed": "+1"}, "those_methods_agree_on_it": true, "notes": ["At charge 0, in relaxed HSE06, the electrons lie in the conduction band, so there is no value.", "At charge 0, the program warns of gap_may_close in relaxed HSE06.", "At charge 0, relaxing in HSE06 led to another structure, with a move of 1.6 Å, so that has no value.", "In the second form at −1, the film doesn't go back once the defect is undone, but in r²SCAN stays 0.80 eV over where it began."], "note_on_the_runs": "A run of rough relaxations has up to four, with the time of all and the steps of the longest.", "run_times": ["rough r²SCAN relaxations of a search, in our DFT code, 33 runs (174 to 175 atoms): 48 to 474 s each on 8 vCPUs (AMD EPYC).", "relaxations with a learned potential, and not DFT, 2 runs (175 atoms): 6 to 8 s each on one shared H100.", "r²SCAN relaxation and single point, in our DFT code, 7 runs (174 to 175 atoms): 185 to 401 s each on 8 vCPUs (AMD EPYC, Intel Xeon).", "single points in HSE06, DD-PBE0, HISS, with the search for lower states, in our DFT code, 4 runs (174 to 175 atoms): 53 to 88 s each on one H200.", "HSE06 relaxation and single point, in our DFT code, 4 runs (174 to 175 atoms): 22 to 67 s each on one H200.", "r²SCAN force constants by finite differences, in our DFT code, 3 runs (175 atoms): 265 to 740 s each on 8 vCPUs (AMD EPYC, Intel Xeon).", "the molecule H₂ in each method, in our DFT code (2 atoms): 136 s on one H200.", "rough r²SCAN relaxations of a search, in our DFT code, 27 runs (174 to 175 atoms): 195 to 2,431 s each on 4 vCPUs (AMD EPYC, Intel Xeon).", "single points in HSE06, DD-PBE0, HISS, with the search for lower states, in our DFT code (175 atoms): 53 s on one H100.", "HSE06 relaxation and single point, in our DFT code (175 atoms): 37 s on one H100.", "single points in r²SCAN, HSE06, DD-PBE0, HISS, with the search for lower states, in our DFT code (174 atoms): 131 s on one H200.", "single points in HSE06, with the search for lower states, in our DFT code (174 atoms): 41 s on one H200."]}